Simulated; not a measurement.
{"formula": "VCoSi", "space_group": "F-43m", "property": "effective masses", "method": {"name": "r²SCAN without spin–orbit coupling or phonons, as the bare bands' conductivity masses, averaged over each edge's carriers at 300 K", "program": "The DFT code and BoltzTraP2 26.3.1", "known_error": "We have no test on the edges of a gap that may lie between d levels, whose masses depend strongly on the functional."}, "notes": ["The distance to the next band is the least at one k-point, among the states within 0.1 eV of the edge.", "The remaining notes are on the crystal's structure and ground state.", "r²SCAN puts the magnetic metals Cr, Fe and Co too low in energy beside many of their compounds, so one that has been made can seem unstable, most of all where that element is among its competing phases.", "In an intermetallic compound, boride, carbide or silicide of a transition metal, the gap in r²SCAN can be too wide as well as too narrow."], "caution": "Some of these results are doubtful; see the notes after them.", "values": {"electron_mass_mₑ": 0.44, "electron_density_of_states_mass_mₑ": 1.0, "effective_density_of_conduction_states_at_300_K_per_cm3": 2.5e+19, "conduction_bottom_at": "X", "distance_to_the_next_conduction_band_eV": 0.49, "hole_mass_mₑ": 1.1, "hole_density_of_states_mass_mₑ": 4.6, "effective_density_of_valence_states_at_300_K_per_cm3": 2.5e+20, "valence_top_at": "W", "distance_to_the_next_valence_band_eV": 0.0}, "structure": {"cell": {"a": 5.381}, "sites": [["V", "4a", 0, 0, 0], ["Co", "4c", 0.25, 0.25, 0.25], ["Si", "4b", 0.5, 0.5, 0.5]], "relaxed_in": "r²SCAN", "starting_structure": "a calculated one from the Open Quantum Materials Database"}, "ground_state": {"method": "r²SCAN", "program": "dft", "energy_above_hull_meV_per_atom": 20, "magnetic_order": "none"}, "notes_on_the_results": {"notes": ["HSE06 puts the valence top at L, so the holes' masses may differ from these.", "The gap of these bands, 0.81 eV, is well under HSE06's with spin–orbit coupling, 1.51, but HSE06 can overstate the gaps of such compounds, so either may be the nearer.", "The remaining notes are on the crystal's structure and ground state.", "The crystal lies 20 meV per atom above another structure of this formula, a measured one (COD 8102916) in space group Pnma."]}, "run_times": {"this_property": ["r²SCAN single point with band energies, 6 runs (3 atoms, 8×8×8 k-mesh): from 4 s (bands at 52 k-points) to 9 s (bands at 320 k-points) on 4 vCPUs (AMD EPYC), summing to 40 s.", "BoltzTraP2, band interpolation and Boltzmann transport (3 atoms, 4 bands, 579 irreducible k-points): 52 s on 4 vCPUs (AMD EPYC).", "Together these used 6.1 vCPU-minutes."]}}